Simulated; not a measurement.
{"material": "amorphous Sb₂₆Ge₁₂S₄₉Se₁₃", "nominal_atomic_percent": {"Ge": 12.0, "S": 49.0, "Sb": 26.0, "Se": 13.0}, "how_its_cells_were_made": "A learned potential (a NEP) cooled 6 melts of about 100 atoms (starting temperature 1200 K) at 0.7 K/ps, under 0.3 GPa, and another, PET-MAD, annealed them. VASP, in r²SCAN+rVV10 without spin, then relaxed each glass's atoms and volume at 0 K. The melts were cooled under a load, which was chosen to bring six trial glasses near their measured densities. So fast a quench leaves more disorder than a real glass has, and the composition may really crystallise or unmix.", "cell": "Number 4 of 6. One cell's values scatter about the glass's.", "atoms_in_the_cell": {"Ge": 12, "S": 49, "Sb": 26, "Se": 13}, "structure": {"method": "A learned potential's quench, last relaxed in r²SCAN+rVV10 by our DFT code.", "cubic_cell_side_angstrom": 14.16, "positions_angstrom": {"Ge": [[1.69, 0.08, 0.46], [7.84, 7.68, 5.97], [9.87, 6.02, 8.28], [3.46, 3.21, 0.03], [5.24, 8.94, 13.39], [7.18, 12.31, 2.93], [9.08, 1.06, 3.47], [7.91, 13.12, 11.27], [13.4, 13.68, 12.05], [1.94, 3.53, 7.78], [12.89, 10.44, 7.23], [13.6, 6.77, 12.73]], "S": [[1.62, 7.11, 12.53], [1.85, 12.2, 1.35], [0.16, 1.39, 1.41], [3.36, 9.9, 12.7], [4.61, 3.85, 12.42], [1.97, 13.77, 4.1], [5.63, 7.9, 6.38], [13.27, 12.21, 10.38], [4.93, 0.87, 5.44], [1.43, 13.99, 12.39], [2.2, 11.8, 9.73], [10.98, 3.58, 13.72], [12.4, 0.61, 7.76], [4.05, 11.19, 6.01], [1.33, 3.62, 13.61], [7.88, 3.4, 1.13], [9.29, 7.4, 9.9], [12.21, 3.3, 5.79], [13.74, 9.71, 1.69], [13.36, 5.13, 11.26], [1.75, 2.53, 5.8], [4.94, 7.93, 1.21], [3.07, 5.66, 4.74], [9.02, 11.41, 2.16], [7.7, 4.43, 11.59], [10.99, 11.45, 7.7], [4.23, 4.38, 1.77], [2.59, 9.1, 3.69], [8.87, 9.22, 7.07], [10.65, 1.03, 1.92], [0.71, 5.34, 7.87], [4.5, 9.17, 9.33], [11.7, 6.74, 7.23], [7.62, 11.25, 10.07], [6.26, 14.09, 12.4], [0.44, 11.89, 6.8], [9.49, 12.35, 12.62], [13.79, 9.17, 8.79], [5.98, 7.46, 11.92], [8.79, 3.08, 4.36], [12.64, 12.76, 3.62], [9.9, 14.15, 5.23], [7.15, 2.54, 7.54], [7.32, 11.64, 5.09], [5.09, 11.82, 2.34], [7.12, 0.37, 2.66], [6.72, 10.6, 13.64], [8.31, 5.59, 6.68], [1.31, 2.14, 9.43]], "Sb": [[6.1, 1.65, 10.58], [12.96, 2.57, 9.17], [13.9, 0.69, 3.75], [10.03, 2.19, 6.39], [9.32, 1.79, 14.12], [11.31, 13.22, 9.38], [9.87, 5.58, 11.56], [2.47, 8.08, 1.45], [11.37, 5.5, 5.13], [2.61, 0.31, 6.37], [1.91, 10.1, 8.0], [5.89, 10.1, 7.47], [1.28, 6.86, 5.92], [11.68, 8.51, 0.81], [1.71, 4.84, 11.48], [6.65, 0.12, 7.3], [9.89, 4.9, 1.33], [2.05, 5.25, 2.52], [8.53, 10.09, 12.08], [9.42, 10.37, 4.56], [4.93, 9.92, 3.97], [4.33, 11.18, 10.78], [0.37, 11.03, 13.91], [6.46, 5.5, 13.43], [0.28, 11.21, 4.15], [5.37, 3.33, 6.02]], "Se": [[4.76, 14.1, 9.03], [4.22, 3.84, 8.27], [12.75, 9.37, 5.14], [12.53, 12.7, 14.02], [12.89, 6.2, 0.79], [10.09, 3.93, 9.34], [8.38, 8.08, 3.7], [3.87, 0.95, 0.62], [8.49, 0.73, 9.79], [13.67, 6.2, 4.11], [12.29, 8.74, 12.43], [12.2, 1.49, 11.5], [8.99, 6.89, 14.07]]}}, "density": {"method": "The volume that VASP's r²SCAN+rVV10 gave after the learned potential's quench.", "known_error": "It was about 4% under the measured density in 32 chalcogenide glasses and films.", "g_per_cm3": 3.88}, "thermal_conductivity": {"method": "Calculated by the harmonic theory of Allen and Feldman, in r²SCAN+rVV10 without spin, by our plane-wave PAW DFT code. That relaxed the cell's atoms again at its volume, to 0.003 eV/Å, and found its force constants by perturbation theory, at 300 eV and Γ. They were interpolated to 4×4×4 wavevectors, with the long-ranged forces of the Born charges. A mode's diffusivity sums its couplings to the others by the heat flux, and we gave that sum's delta function a Gaussian's standard deviation of 0.5 meV, which is four spacings of the lower half of the modes. The modes have Bose–Einstein statistics, and the structure is frozen at every temperature. Anharmonicity, the long free paths of sound waves, any electrons' heat and a film's interfaces are left out.", "known_error": "It usually reads low, and it failed its check on changes. For about 35 chalcogenide glasses and films at room temperature, it gave a median of about 0.75 of the measured value, and 0.6 to 1.15 for eight in ten. Most bulk selenides read about 0.7, as did Ge₂Sb₂Te₅, the best-measured film, while one laboratory's films and two Te-rich glasses mostly read high. It followed the changes among bulk Ge–Ga–Se glasses, but among like tellurides it did worse than assuming none. Other temperatures are unchecked, and many such glasses soften or crystallise below 600 K.", "cautions": ["Some of these results are doubtful; see the notes after them."], "at_300_k_w_per_m_k": 0.171, "along_x_y_and_z_at_300_k_w_per_m_k": [0.162, 0.171, 0.179], "by_temperature_w_per_m_k": {"100 K": 0.144, "150 K": 0.158, "200 K": 0.165, "250 K": 0.169, "300 K": 0.171, "400 K": 0.173, "500 K": 0.175, "600 K": 0.175}, "notes_on_the_results": {"cautions": ["In this cell, some interpolated modes away from Γ are imaginary, and are left out."]}}, "dielectric_response": {"method": "Perturbation theory in r²SCAN+rVV10 by our DFT code, on one shifted k-point, with the ions' part from the harmonic modes at Γ. One soft mode can dominate that part in a cell.", "known_error": "These weren't checked against measurements, and defect levels in a quenched cell's gap can inflate them. In 99 chalcogenide cells the electronic constant was a median 6% above that of a method in VASP, and the static one 9%.", "electronic_dielectric_constant": 6.8, "static_dielectric_constant": 16.6, "mean_born_charges_e": {"Ge": 2.68, "S": -1.78, "Sb": 2.93, "Se": -1.62}}, "run_times": ["r²SCAN+rVV10 relaxation, perturbation theory with a field and Allen–Feldman sums in our DFT code (100 atoms): 704 s on 16 vCPUs (AMD EPYC)."]}